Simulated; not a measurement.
{"formula": "Ac2CuAlO6", "space_group": "P4/mmm", "property": "altermagnetism and spin splitting", "method": {"name": "r²SCAN", "program": "dft", "known_error": "Its classing of a given order agreed with a second analysis for all 137 antiferromagnets in our tests, so it is as sure as the calculated order and structure."}, "notes": ["In the calculated order, spins are opposed in all of the Cu–Cu pairs at 3.89 Å and in none at 5.50 Å. The real crystal's pattern can be another.", "The values leave out spin–orbit coupling.", "The remaining notes are on the crystal's structure and ground state.", "r²SCAN can choose the wrong magnetic order, or give one to a crystal that really has none."], "caution": "The crystal's structure or ground state is in some doubt; see the notes after the results.", "values": {"is_altermagnet": false, "largest_spin_moment_within_a_sphere_μB": 0.78}, "structure": {"cell": {"a": 3.892, "c": 7.772}, "sites": [["Cu", "1a", 0, 0, 0], ["Al", "1b", 0, 0, 0.5], ["Ac", "2h", 0.5, 0.5, 0.2483], ["O", "2e", 0, 0.5, 0.5], ["O", "2f", 0, 0.5, 0], ["O", "2g", 0, 0, 0.2551]], "relaxed_in": "r²SCAN", "starting_structure": "a calculated one from the Alexandria database"}, "ground_state": {"method": "r²SCAN", "program": "dft", "energy_above_hull_meV_per_atom": 17, "magnetic_order": "antiferromagnetic"}, "notes_on_the_results": {"notes": ["It isn't an altermagnet, since a translation takes one spin's atoms to the other's, which makes the two spins' bands the same at every k-point. None of the orders that were searched is one.", "The remaining notes are on the crystal's structure and ground state.", "Without a U, the gap in r²SCAN of a compound with moments on an open d shell can be several times too narrow."]}}